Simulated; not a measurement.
{"formula": "Rh3In", "space_group": "I4/mmm", "property": "plasma frequency and Fermi velocity", "method": {"name": "r²SCAN", "program": "The DFT code and BoltzTraP2 26.3.1", "known_error": "In our tests on 28 metals, its plasma frequencies missed the measured ones by 13% in the median and were mostly too high, most of all in the magnets Fe and FeSn, at 1.7 and 2.6 times the measured."}, "notes": ["BoltzTraP2 interpolated the bands from 5517 irreducible k-points. The sums over the Fermi surface are at 300 K, without spin–orbit coupling. The plasma frequency is Drude's, unscreened. All electrons are taken to have one mean free path λ, which isn't calculated. Correlations that make electrons heavier are left out."], "caution": "The crystal's structure or ground state is in some doubt; see the notes after the results.", "structure": {"cell": {"a": 3.956, "c": 7.7}, "sites": [["Rh", "2a", 0, 0, 0], ["Rh", "4d", 0, 0.5, 0.25], ["In", "2b", 0, 0, 0.5]], "relaxed_in": "r²SCAN", "starting_structure": "a calculated one from the Alexandria database"}, "values": {"plasma_frequency_eV": 2.65, "rms_fermi_velocity_1e5_m_per_s": 2.33, "resistivity_times_mean_free_path_1e-16_ohm_m2": 21.0, "lowest_plasma_frequency_eV": 2.62, "highest_plasma_frequency_eV": 2.71, "resistivity_times_mean_free_path_along_best_axis_1e-16_ohm_m2": 20.3, "resistivity_times_mean_free_path_along_worst_axis_1e-16_ohm_m2": 22.5}, "ground_state": {"method": "r²SCAN", "program": "dft", "energy_above_hull_meV_per_atom": 44, "magnetic_order": "none"}, "notes_on_the_results": {"notes": ["The plasma frequency is 2.62 eV in the ab plane and 2.71 along c, with a root mean square of 2.65. On their own k-mesh, these sums have 0.75 states per eV and atom at the Fermi level.", "The resistivity times λ is 20.3 × 10⁻¹⁶ Ω m² in the ab plane and 22.5 along c, with a harmonic mean of 21.0.", "The remaining notes are on the crystal's structure and ground state.", "Learned potentials relaxed some other structures of this formula and put them higher, and DFT didn't calculate them, so one may still be lower."]}, "run_times": {"this_property": ["r²SCAN single point with band energies, 7 runs (4 atoms, 800 k-points): from 10 s (bands at 114 k-points) to 16 s (bands at 320 k-points) on 4 vCPUs (AMD EPYC), summing to 93 s.", "r²SCAN single point with band energies, 4 runs (4 atoms, 800 k-points): from 10 s to 12 s (both of those: bands at 1,839 k-points) on 16 vCPUs (AMD EPYC), summing to 45 s.", "BoltzTraP2, band interpolation and Boltzmann transport, 4 runs (4 atoms, 6 bands): from 7 s (114 irreducible k-points) to 43 s (2,041 irreducible k-points) on 4 vCPUs (AMD EPYC), summing to 71 s.", "BoltzTraP2, band interpolation and Boltzmann transport (4 atoms, 6 bands, 5,517 irreducible k-points): 3.3 min on 32 vCPUs (AMD EPYC).", "Together these used 2.2 vCPU-hours."]}}